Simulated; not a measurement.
{"formula": "C12H14O10", "space_group": "P-1", "property": "refractive index and optical absorption", "method": {"name": "r²SCAN+rVV10 by independent particles, moved to HSE06's gap, without excitons, local fields, phonons or spin–orbit coupling", "program": "dft", "known_error": "In our tests on three crystals of molecules or rare-gas atoms the refractive index was 6 to 9% too high, partly because their relaxed cells are denser than the measured ones."}, "notes": ["Local fields, which are strong in a molecule or a molecular ion, would lower the index most along its bonds, and can halve the birefringence, though they hardly changed a carbonate's.", "The onsets rest on HSE06's gap, which is too narrow in such crystals, and leave out excitons, which lower a real edge and so take back much of that error, or reverse it. In our two tests, that gap lay 0.3 and 0.4 eV above the measured edge of absorption.", "Coordinates of k are in the reciprocal axes of the conventional cell.", "The remaining notes are on the crystal's structure and ground state.", "In a crystal of molecules, the gap in r²SCAN+rVV10 was typically 35 to 45% narrower than by G₀W₀ in our tests."], "structure": {"cell": {"a": 3.7, "b": 11.019, "c": 15.629, "alpha": 89.55, "beta": 89.36, "gamma": 88.95}, "sites": [["C", "2i", 0.0002, 0.1202, 0.4753], ["C", "2i", -0.0372, 0.08, 0.8755], ["C", "2i", 0.1233, 0.9101, 0.4432], ["C", "2i", 0.1256, 0.0324, 0.4181], ["C", "2i", 0.2378, 0.8057, 0.3881], ["C", "2i", 0.2583, 0.5593, 0.1714], ["C", "2i", 0.2797, 0.0731, 0.3344], ["C", "2i", 0.3143, 0.2949, 0.1076], ["C", "2i", 0.3323, 0.5668, 0.6032], ["C", "2i", 0.3897, 0.523, 0.0845], ["C", "2i", 0.3951, 0.4039, 0.0538], ["C", "2i", 0.4969, 0.6168, 0.0304], ["H", "2i", 0.0093, 0.2149, 0.457], ["H", "2i", 0.0323, 0.1455, 0.1057], ["H", "2i", 0.1547, 0.9255, 0.0604], ["H", "2i", 0.0619, 0.4844, 0.7338], ["H", "2i", 0.1887, 0.7357, 0.277], ["H", "2i", 0.2486, 0.9002, 0.1708], ["H", "2i", 0.1595, 0.1528, 0.8733], ["H", "2i", 0.2806, 0.2093, 0.2562], ["H", "2i", 0.2597, 0.9672, 0.8025], ["H", "2i", 0.2517, 0.6466, 0.6401], ["H", "2i", 0.2265, 0.5753, 0.5383], ["H", "2i", 0.3344, 0.3903, 0.6301], ["H", "2i", 0.3737, 0.4396, 0.3999], ["H", "2i", 0.4851, 0.7087, 0.0543], ["O", "2i", 0.0274, 0.4864, 0.2065], ["O", "2i", 0.1046, 0.2195, 0.0688], ["O", "2i", 0.087, 0.8039, 0.3131], ["O", "2i", 0.1616, 0.1816, 0.3113], ["O", "2i", 0.1364, 0.9657, 0.8584], ["O", "2i", 0.1873, 0.4625, 0.6456], ["O", "2i", 0.3612, 0.6546, 0.2029], ["O", "2i", 0.4492, 0.2786, 0.1781], ["O", "2i", 0.4426, 0.7269, 0.4166], ["O", "2i", 0.5013, 0.0122, 0.2941]], "relaxed_in": "r²SCAN+rVV10", "starting_structure": "a measured one from the Crystallography Open Database"}, "values": {"refractive_index_at_long_wavelengths": 1.7, "electronic_permittivity": 2.88, "refractive_index_at_589_nm": 1.74, "refractive_index_at_589_nm_by_polarisation": {"at 18° from a": 1.56, "nearly perpendicular to the ac plane": 1.79, "at 19° from c": 1.85}, "birefringence_at_long_wavelengths": 0.253, "birefringence_at_589_nm": 0.294, "abbe_number": 22, "onset_of_direct_absorption_at_1_per_μm_eV": 4.18, "onset_above_band_gap_eV": 0.01, "onset_of_direct_absorption_at_10_per_μm_eV": 4.24, "direct_absorption_at_589_nm_per_μm": 0, "efficiency_of_an_ideal_solar_cell_0.5_μm_thick_by_direct_absorption_percent": 0.0}, "ground_state": {"method": "r²SCAN+rVV10", "program": "dft", "energy_above_hull_meV_per_atom": 165, "magnetic_order": "none"}, "notes_on_the_results": {"notes": ["Every transition is moved up by 0.80 eV, which makes the least direct gap 4.17 eV, as in HSE06. That is also its band gap.", "The transition across r²SCAN+rVV10's least direct gap, at the zone-boundary point k = (0.5, 0, 0.5), is forbidden or nearly so: its Kane energy 2|p|²/m is under 0.01 eV. The first transition at that point whose mean Kane energy is 1 eV or more lies 1.46 eV higher. But absorption is strong just above that gap, so the transition across the least direct gap doesn't describe the edge.", "Some polarisation reaches 1 per μm at 4.17 eV, and at 4.40 eV all of them do, a spread of 0.22 eV. The first polarisation lies at 50° from c and the last at 31° from a, 78° apart.", "Up to 11 eV, the mean ε₂, smoothed by 0.1 eV, has 5 peaks, of which the lowest in energy and the most prominent are 2.6 at 4.5 eV, 2.2 at 5.4 eV, 1.5 at 7.4 eV and 1.7 at 8.7 eV.", "The remaining notes are on the crystal's structure and ground state.", "Its volume ends 7% smaller than in the measured structure from which it began. The calculation leaves out thermal and zero-point expansion."]}, "run_times": {"this_property": ["HSE06 single point with band energies (72 atoms, 10 k-points, bands at 7 k-points): 85 s on 16 vCPUs (Intel Xeon).", "r²SCAN+rVV10 single point with independent-particle optics (72 atoms, 28 k-points, 14-point k-mesh for the optics, 284 bands, k·p interpolation between the k-points): 61 s on 16 vCPUs (Intel Xeon).", "r²SCAN+rVV10 single point with independent-particle optics (72 atoms, 28 k-points, 1 k-point for the optics, 98 empty bands): 65 s on 16 vCPUs (Intel Xeon).", "Together these used 56 vCPU-minutes."]}}